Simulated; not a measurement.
{"formula": "Zr2FeIr9", "space_group": "P4/mmm", "property": "Bader charges", "method": {"name": "r²SCAN, with Bader's analysis of the density", "program": "our DFT code", "known_error": "In our tests on over 100 crystals, our DFT code's and VASP's mean charges of an element differed by 0.01 e in the median, and by about 0.3 e at most, in perchlorates, where our DFT code's match a calculation with all the electrons."}, "notes": ["Sites are numbered by element in the order of the structure's list, and are given only where an element's atoms differ by 0.05 e or more.", "A Bader charge is not an oxidation state: in a salt it's usually smaller, and in an alloy it also counts how the atoms share the space.", "Our own script averages the atoms' charges, and gives any maximum of the density on a bond between two like atoms of a non-metal or metalloid to those atoms.", "Electrons between the atoms, as in an electride, count as an atom's unless the density has a maximum there.", "The values leave out spin–orbit coupling.", "The remaining notes are on the crystal's structure and ground state.", "r²SCAN puts the magnetic metals Cr, Fe and Co too low in energy beside many of their compounds, so one that has been made can seem unstable, most of all where that element is among its competing phases.", "r²SCAN can give a metal moments that are too large, or that the real one lacks, and can choose the wrong order."], "structure": {"cell": {"a": 3.916, "c": 11.692}, "sites": [["Zr", "2g", 0, 0, 0.3299], ["Fe", "1a", 0, 0, 0], ["Ir", "1c", 0.5, 0.5, 0], ["Ir", "2e", 0, 0.5, 0.5], ["Ir", "2h", 0.5, 0.5, 0.3302], ["Ir", "4i", 0, 0.5, 0.1572]], "relaxed_in": "r²SCAN", "starting_structure": "a calculated one from the Alexandria database"}, "values": {"mean_charges_e": {"Zr": 1.86, "Fe": 0.93, "Ir": -0.52}, "charges_of_unlike_sites_e": {"Ir1": -0.3, "Ir2": -0.6, "Ir3": -0.62, "Ir4": -0.48}, "mean_basin_volumes_Å3": {"Zr": 10.8, "Fe": 9.2, "Ir": 16.5}}, "ground_state": {"method": "r²SCAN", "program": "our DFT code", "energy_above_hull_meV_per_atom": 24, "magnetic_order": "ferromagnetic"}, "run_times": {"this_property": ["Our DFT code, r²SCAN single point with Bader charges (12 atoms, 648 k-points, spin-polarised): 38 s on 16 vCPUs (AMD EPYC)."]}}